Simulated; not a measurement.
{"material": "amorphous Sn₀.₆Sc₀.₄O₁.₈ on SiGe₃", "family": "amorphous insulators on silicon, germanium and other cubic channels", "design": {"channel": "SiGe3", "host": "Sn", "guest": "Sc", "share": 0.4, "nitrogen": 0}, "what": "one periodic stack of amorphous Sn₀.₆Sc₀.₄O₁.₈ and SiGe₃(001), with two interfaces", "formula": "Sc18Sn27Ge64O97Si24", "method": "A stack is periodic, with two abrupt interfaces on SiGe₃(001), and has no native oxide, interlayer, hydrogen or fixed charge. The insulator has just enough extra anions to take the electrons of the faces' cut bonds. The channel is an unstrained, ordered cell of eight atoms, and not a random alloy. The insulator was melted and quenched between the faces by the learned potential PET-MAD, with every mass set to 25 u, under restraints that keep the channel whole, its back bonds free of anions, the anions apart and the film unpolarised. Then r²SCAN relaxed it for up to about eight steps at one k-point, with the channel's inner planes held, and lined up the two sides by the potentials at their atoms. The insulator's edges are medians over 6 cells of the glass alone, which PET-MAD quenched and r²SCAN relaxed. They are from PBE0 with 1/ε∞ of exact exchange, in one snapshot of PET-MAD's zero-point and 300 K vibrations. The channel's edges are HSE06's at r²SCAN's lattice, with the valence edge raised as spin–orbit coupling raises r²SCAN's. The code is our DFT code, but for the channel's lattice and spin–orbit shift and the glass's ε∞, which are VASP's.", "check_against_measurements": {"summary": "This method failed its check, against internal photoemission from one group on 12 channels and photoemission from seven groups on silicon. Between channels, a change in the insulator's conduction edge over the channel's valence edge was 0.68 eV off (root mean square), where 0.5 was allowed and predicting no change gives 0.70. A change of insulator was 0.69 eV off for electrons, against 0.64, and 0.87 for holes, against 0.92. Without silica, both were about twice as far off as predicting no change. Against internal photoemission, the conduction edges of insulators other than silica lay 0.5 eV too low on silicon, on average, and 0.5 eV too high on germanium. Barriers for holes were 0.7 eV too high on average, and Al₂O₃'s and HfO₂'s on silicon 0.9 to 2.3 eV too high. Nine of the alloy channels weren't compared, SiGe among them. The channel's gap, which the barrier for electrons subtracts, is unchecked, as are the density, the permittivity and the bonds.", "properties": {}}, "caveats": ["The potential feels no long-range field, and it sets where the ions near the interface end up, and so the interface's dipole. Melting eight pairs again in r²SCAN moved their mean barriers by up to 0.7 eV, and the standard errors leave that out.", "A stack has a gap if r²SCAN gives it over 0.3 eV at its one k-point. The others are averaged in, and the mean is unsound if they are the majority.", "By our own rule, a cell is partly crystallised if its cations' strongest Bragg peak is over half a perfect crystal's. Glassy ones have 0.15 to 0.4 of it, and some lie between.", "The hybrid's gaps of these glasses can miss those of real films by about 2 eV either way. Silica's is 9.9 eV against a measured 8.9 (Afanas'ev and Stesmans, 2000)."], "this_stack": {"electron_barrier_ev": null, "hole_barrier_ev": null, "r2scan_gap_at_one_k_point_ev": 0.055}, "mean_of_all_stacks": {"electron_barrier_ev": null, "hole_barrier_ev": null, "percent_with_a_gap": 10.0}, "partly_crystallised": false, "strongest_bragg_peak_of_the_cations": 0.239, "mean_atom_of_the_channel_faces": {"bonds_to_insulator_anions": 2.062, "bonds_to_insulator_cations": 0.0, "bonds_along_the_face": 0.0, "share_with_under_four_bonds": 0.0}, "largest_force_left_ev_angstrom": 0.067, "quench_ps": 14.4, "structure_from_learned_potential": {"lattice_angstrom": [[11.229, 0.0, 0.0], [0.0, 11.229, 0.0], [0.0, 0.0, 32.207]], "sites_fractional": [["Ge", 0.014, 0.0456, 0.4433], ["Ge", 0.2401, 0.2377, 0.4314], ["Ge", 0.9892, 0.5054, 0.4349], ["Ge", 0.2403, 0.7527, 0.4331], ["Ge", 0.4938, 0.9981, 0.4281], ["Ge", 0.7759, 0.2763, 0.4383], ["Ge", 0.5218, 0.4941, 0.4402], ["Ge", 0.7224, 0.7275, 0.441], ["Ge", 0.3686, 0.1223, 0.3858], ["Ge", 0.3777, 0.6174, 0.3963], ["Ge", 0.8716, 0.1272, 0.3932], ["Ge", 0.8654, 0.6301, 0.3922], ["Si", 0.127, 0.3859, 0.3931], ["Si", 0.1188, 0.8913, 0.3953], ["Si", 0.6322, 0.3749, 0.3917], ["Si", 0.6333, 0.8751, 0.3928], ["Si", 0.2426, 0.9964, 0.3477], ["Si", 0.2523, 0.5012, 0.3502], ["Si", 0.752, 0.9983, 0.35], ["Si", 0.7491, 0.5003, 0.3487], ["Ge", 0.0032, 0.2549, 0.3505], ["Ge", 0.9999, 0.7573, 0.3516], ["Ge", 0.5034, 0.2528, 0.3491], ["Ge", 0.5029, 0.7489, 0.3515], ["Ge", 0.1264, 0.1236, 0.3051], ["Ge", 0.3736, 0.3764, 0.3051], ["Ge", 0.1264, 0.6236, 0.3051], ["Ge", 0.3736, 0.8764, 0.3051], ["Ge", 0.6264, 0.1236, 0.3051], ["Ge", 0.8736, 0.3764, 0.3051], ["Ge", 0.6264, 0.6236, 0.3051], ["Ge", 0.8736, 0.8764, 0.3051], ["Ge", 0.0014, 0.9986, 0.2605], ["Ge", 0.2486, 0.2514, 0.2605], ["Ge", 0.0014, 0.4986, 0.2605], ["Ge", 0.2486, 0.7514, 0.2605], ["Ge", 0.5014, 0.9986, 0.2605], ["Ge", 0.7486, 0.2514, 0.2605], ["Ge", 0.5014, 0.4986, 0.2605], ["Ge", 0.7486, 0.7514, 0.2605], ["Ge", 0.3736, 0.1236, 0.2169], ["Ge", 0.3736, 0.6236, 0.2169], ["Ge", 0.8736, 0.1236, 0.2169], ["Ge", 0.8736, 0.6236, 0.2169], ["Si", 0.1264, 0.3764, 0.2169], ["Si", 0.1264, 0.8764, 0.2169], ["Si", 0.6264, 0.3764, 0.2169], ["Si", 0.6264, 0.8764, 0.2169], ["Si", 0.2486, 0.9986, 0.1743], ["Si", 0.2486, 0.4986, 0.1743], ["Si", 0.7486, 0.9986, 0.1743], ["Si", 0.7486, 0.4986, 0.1743], ["Ge", 0.0014, 0.2514, 0.1743], ["Ge", 0.0014, 0.7514, 0.1743], ["Ge", 0.5014, 0.2514, 0.1743], ["Ge", 0.5014, 0.7514, 0.1743], ["Ge", 0.1264, 0.1236, 0.1307], ["Ge", 0.3736, 0.3764, 0.1307], ["Ge", 0.1264, 0.6236, 0.1307], ["Ge", 0.3736, 0.8764, 0.1307], ["Ge", 0.6264, 0.1236, 0.1307], ["Ge", 0.8736, 0.3764, 0.1307], ["Ge", 0.6264, 0.6236, 0.1307], ["Ge", 0.8736, 0.8764, 0.1307], ["Ge", 0.0078, 0.997, 0.0863], ["Ge", 0.252, 0.2488, 0.0855], ["Ge", 0.0023, 0.5021, 0.0838], ["Ge", 0.2516, 0.745, 0.085], ["Ge", 0.5072, 0.9973, 0.0873], ["Ge", 0.7527, 0.2482, 0.0862], ["Ge", 0.5039, 0.5009, 0.0839], ["Ge", 0.7532, 0.7422, 0.085], ["Ge", 0.3846, 0.1216, 0.044], ["Ge", 0.3748, 0.6227, 0.0382], ["Ge", 0.8838, 0.1243, 0.0439], ["Ge", 0.8732, 0.6188, 0.0359], ["Si", 0.1397, 0.3845, 0.0427], ["Si", 0.1343, 0.876, 0.0428], ["Si", 0.638, 0.3769, 0.0425], ["Si", 0.6342, 0.8763, 0.0453], ["Si", 0.2797, 0.9814, 0.0032], ["Si", 0.2802, 0.4716, 0.9946], ["Si", 0.774, 0.9829, 0.005], ["Si", 0.7772, 0.4586, 0.9941], ["Ge", 0.0027, 0.2682, 0.002], ["Ge", 0.9851, 0.7791, 0.9982], ["Ge", 0.4981, 0.265, 0.0006], ["Ge", 0.4882, 0.7785, 0.0008], ["Sn", 0.1381, 0.8141, 0.7009], ["Sn", 0.8296, 0.9321, 0.8195], ["O", 0.9657, 0.5493, 0.4884], ["O", 0.5134, 0.6166, 0.6811], ["Sc", 0.4378, 0.3005, 0.8564], ["Sn", 0.1766, 0.2609, 0.6021], ["O", 0.8287, 0.5875, 0.8603], ["O", 0.5472, 0.7223, 0.6055], ["O", 0.6158, 0.3517, 0.8573], ["Sn", 0.2946, 0.0494, 0.6701], ["O", 0.3812, 0.2669, 0.7993], ["O", 0.5165, 0.4526, 0.5767], ["O", 0.9739, 0.9044, 0.7126], ["O", 0.7526, 0.8057, 0.6613], ["O", 0.2148, 0.0619, 0.9692], ["O", 0.9975, 0.6762, 0.699], ["Sn", 0.6282, 0.1102, 0.9183], ["Sn", 0.5573, 0.5654, 0.7382], ["O", 0.7818, 0.3063, 0.5753], ["O", 0.9451, 0.0525, 0.4929], ["O", 0.9045, 0.3655, 0.4383], ["O", 0.2336, 0.7814, 0.4883], ["O", 0.9217, 0.5836, 0.7882], ["Sn", 0.7082, 0.4739, 0.8906], ["Sc", 0.6632, 0.6561, 0.643], ["O", 0.4437, 0.6663, 0.5263], ["Sc", 0.4898, 0.3029, 0.6979], ["Sn", 0.9455, 0.7104, 0.898], ["O", 0.36, 0.487, 0.8474], ["O", 0.2215, 0.5243, 0.5234], ["O", 0.2266, 0.5067, 0.9506], ["O", 0.1357, 0.9467, 0.6559], ["O", 0.846, 0.3706, 0.877], ["Sn", 0.0615, 0.5721, 0.7479], ["Sn", 0.9171, 0.4033, 0.6055], ["O", 0.5413, 0.2373, 0.9483], ["O", 0.0595, 0.2368, 0.9509], ["O", 0.1372, 0.1378, 0.4548], ["O", 0.1568, 0.727, 0.7561], ["O", 0.7411, 0.6172, 0.72], ["O", 0.6994, 0.0519, 0.9707], ["Sn", 0.6078, 0.7223, 0.5438], ["Sn", 0.3622, 0.5298, 0.5586], ["Sn", 0.9966, 0.0534, 0.6773], ["Sn", 0.467, 0.6249, 0.8341], ["O", 0.1889, 0.4773, 0.7149], ["O", 0.7046, 0.5608, 0.5387], ["O", 0.7312, 0.0721, 0.8122], ["O", 0.5429, 0.229, 0.5521], ["Sc", 0.2748, 0.4002, 0.7728], ["O", 0.7538, 0.757, 0.4942], ["O", 0.0147, 0.2544, 0.5705], ["Sc", 0.3236, 0.1171, 0.7698], ["Sn", 0.6282, 0.7704, 0.9029], ["O", 0.9625, 0.8545, 0.8592], ["O", 0.0032, 0.7574, 0.533], ["O", 0.7897, 0.7395, 0.9254], ["Sn", 0.8637, 0.6501, 0.5362], ["O", 0.3243, 0.2832, 0.4746], ["O", 0.5752, 0.9443, 0.9028], ["O", 0.3824, 0.371, 0.9904], ["O", 0.3219, 0.5926, 0.6144], ["Sn", 0.7737, 0.6634, 0.8059], ["O", 0.1782, 0.2584, 0.7506], ["O", 0.6219, 0.5717, 0.7979], ["O", 0.9832, 0.005, 0.8012], ["O", 0.9547, 0.4323, 0.7217], ["O", 0.4082, 0.976, 0.7979], ["Sn", 0.0371, 0.1708, 0.7812], ["Sc", 0.4557, 0.9975, 0.5862], ["O", 0.6439, 0.399, 0.7228], ["O", 0.8833, 0.3643, 0.9828], ["O", 0.8205, 0.0703, 0.5738], ["O", 0.8537, 0.2959, 0.6554], ["Sc", 0.0859, 0.3262, 0.6973], ["O", 0.7888, 0.5189, 0.6399], ["O", 0.0828, 0.3868, 0.6353], ["Sc", 0.329, 0.5396, 0.6749], ["O", 0.3779, 0.8888, 0.9853], ["O", 0.5437, 0.7248, 0.9546], ["O", 0.7836, 0.1532, 0.8923], ["O", 0.0614, 0.5858, 0.878], ["O", 0.4686, 0.7851, 0.8626], ["O", 0.9236, 0.2691, 0.8134], ["O", 0.2503, 0.952, 0.7292], ["Sc", 0.753, 0.2307, 0.8365], ["O", 0.2251, 0.8338, 0.8297], ["O", 0.4052, 0.8934, 0.4537], ["O", 0.3269, 0.1464, 0.6149], ["Sc", 0.4561, 0.3005, 0.604], ["Sn", 0.4474, 0.1857, 0.5024], ["Sc", 0.379, 0.8617, 0.5161], ["Sn", 0.7354, 0.1759, 0.6217], ["O", 0.7164, 0.8038, 0.8427], ["O", 0.6104, 0.6207, 0.4523], ["O", 0.5561, 0.1106, 0.4612], ["O", 0.5858, 0.6, 0.8816], ["O", 0.1821, 0.1006, 0.8095], ["O", 0.1236, 0.6379, 0.4419], ["O", 0.0808, 0.3509, 0.875], ["O", 0.5092, 0.1344, 0.8686], ["Sn", 0.119, 0.9631, 0.8461], ["Sn", 0.885, 0.1779, 0.5317], ["O", 0.9573, 0.537, 0.5715], ["O", 0.3736, 0.0478, 0.5302], ["O", 0.3014, 0.291, 0.8986], ["O", 0.4184, 0.45, 0.7361], ["O", 0.7628, 0.2639, 0.4948], ["Sn", 0.4365, 0.9661, 0.8589], ["Sn", 0.8489, 0.7709, 0.7104], ["O", 0.5515, 0.8905, 0.5398], ["O", 0.8794, 0.8968, 0.9889], ["O", 0.3815, 0.3721, 0.6575], ["O", 0.3029, 0.349, 0.5724], ["Sc", 0.2049, 0.4667, 0.8914], ["Sc", 0.7595, 0.92, 0.6068], ["Sn", 0.2067, 0.1516, 0.9169], ["O", 0.6239, 0.0305, 0.6133], ["O", 0.1356, 0.1727, 0.6609], ["Sc", 0.9562, 0.2415, 0.8987], ["O", 0.059, 0.0916, 0.8862], ["O", 0.0406, 0.7462, 0.9487], ["O", 0.3373, 0.8578, 0.5773], ["O", 0.3882, 0.1559, 0.7108], ["Sc", 0.6416, 0.3902, 0.5352], ["O", 0.1268, 0.4758, 0.797], ["O", 0.766, 0.7587, 0.5776], ["Sc", 0.9787, 0.4621, 0.8388], ["Sn", 0.7964, 0.4376, 0.6948], ["O", 0.4131, 0.9368, 0.6488], ["O", 0.531, 0.4059, 0.4861], ["Sc", 0.3778, 0.7671, 0.6265], ["O", 0.2789, 0.0105, 0.8844], ["Sc", 0.3051, 0.8239, 0.7767], ["O", 0.4271, 0.6804, 0.7759], ["O", 0.8395, 0.0435, 0.6517], ["O", 0.5929, 0.2593, 0.6472], ["Sn", 0.1164, 0.6504, 0.5061], ["O", 0.7083, 0.4881, 0.9516], ["O", 0.9753, 0.1738, 0.7228], ["O", 0.2726, 0.72, 0.6786], ["O", 0.8069, 0.8106, 0.7701]]}, "structure_after_r2scan": {"lattice_angstrom": [[11.229, 0.0, 0.0], [0.0, 11.229, 0.0], [0.0, 0.0, 32.207]], "sites_fractional": [["Ge", 0.0116, 0.0452, 0.4414], ["Ge", 0.2372, 0.2371, 0.4314], ["Ge", 0.9823, 0.4996, 0.4342], ["Ge", 0.2352, 0.7506, 0.4317], ["Ge", 0.4906, 0.9942, 0.4277], ["Ge", 0.7713, 0.2759, 0.4372], ["Ge", 0.5186, 0.4995, 0.4384], ["Ge", 0.7193, 0.7273, 0.4399], ["Ge", 0.3668, 0.122, 0.3861], ["Ge", 0.3737, 0.6184, 0.3958], ["Ge", 0.8674, 0.1269, 0.3927], ["Ge", 0.8628, 0.628, 0.392], ["Si", 0.1256, 0.3854, 0.3936], ["Si", 0.1172, 0.8911, 0.395], ["Si", 0.6288, 0.3769, 0.3919], ["Si", 0.6324, 0.8759, 0.3927], ["Si", 0.2419, 0.9964, 0.3474], ["Si", 0.2501, 0.4999, 0.3498], ["Si", 0.7508, 0.9976, 0.3492], ["Si", 0.7477, 0.499, 0.3482], ["Ge", 0.0026, 0.2539, 0.3505], ["Ge", 0.9986, 0.7559, 0.3513], ["Ge", 0.5027, 0.2519, 0.3489], ["Ge", 0.5022, 0.7484, 0.3513], ["Ge", 0.1264, 0.1236, 0.3051], ["Ge", 0.3736, 0.3764, 0.3051], ["Ge", 0.1264, 0.6236, 0.3051], ["Ge", 0.3736, 0.8764, 0.3051], ["Ge", 0.6264, 0.1236, 0.3051], ["Ge", 0.8736, 0.3764, 0.3051], ["Ge", 0.6264, 0.6236, 0.3051], ["Ge", 0.8736, 0.8764, 0.3051], ["Ge", 0.0014, 0.9986, 0.2605], ["Ge", 0.2486, 0.2514, 0.2605], ["Ge", 0.0014, 0.4986, 0.2605], ["Ge", 0.2486, 0.7514, 0.2605], ["Ge", 0.5014, 0.9986, 0.2605], ["Ge", 0.7486, 0.2514, 0.2605], ["Ge", 0.5014, 0.4986, 0.2605], ["Ge", 0.7486, 0.7514, 0.2605], ["Ge", 0.3736, 0.1236, 0.2169], ["Ge", 0.3736, 0.6236, 0.2169], ["Ge", 0.8736, 0.1236, 0.2169], ["Ge", 0.8736, 0.6236, 0.2169], ["Si", 0.1264, 0.3764, 0.2169], ["Si", 0.1264, 0.8764, 0.2169], ["Si", 0.6264, 0.3764, 0.2169], ["Si", 0.6264, 0.8764, 0.2169], ["Si", 0.2486, 0.9986, 0.1743], ["Si", 0.2486, 0.4986, 0.1743], ["Si", 0.7486, 0.9986, 0.1743], ["Si", 0.7486, 0.4986, 0.1743], ["Ge", 0.0014, 0.2514, 0.1743], ["Ge", 0.0014, 0.7514, 0.1743], ["Ge", 0.5014, 0.2514, 0.1743], ["Ge", 0.5014, 0.7514, 0.1743], ["Ge", 0.1264, 0.1236, 0.1307], ["Ge", 0.3736, 0.3764, 0.1307], ["Ge", 0.1264, 0.6236, 0.1307], ["Ge", 0.3736, 0.8764, 0.1307], ["Ge", 0.6264, 0.1236, 0.1307], ["Ge", 0.8736, 0.3764, 0.1307], ["Ge", 0.6264, 0.6236, 0.1307], ["Ge", 0.8736, 0.8764, 0.1307], ["Ge", 0.0047, 0.9987, 0.0862], ["Ge", 0.2507, 0.2493, 0.086], ["Ge", 0.0003, 0.5023, 0.084], ["Ge", 0.2489, 0.7462, 0.0852], ["Ge", 0.5054, 0.9985, 0.0874], ["Ge", 0.7505, 0.2494, 0.0864], ["Ge", 0.5018, 0.5013, 0.084], ["Ge", 0.7511, 0.7426, 0.0849], ["Ge", 0.3802, 0.1217, 0.0436], ["Ge", 0.3693, 0.6207, 0.038], ["Ge", 0.8761, 0.1224, 0.043], ["Ge", 0.87, 0.6177, 0.0351], ["Si", 0.1348, 0.3815, 0.0425], ["Si", 0.1298, 0.8761, 0.0425], ["Si", 0.6329, 0.375, 0.042], ["Si", 0.6293, 0.8746, 0.0449], ["Si", 0.2757, 0.9803, 0.0034], ["Si", 0.2729, 0.4689, 0.995], ["Si", 0.7676, 0.9794, 0.0042], ["Si", 0.7715, 0.4578, 0.9942], ["Ge", 0.9941, 0.2678, 0.0029], ["Ge", 0.9807, 0.7789, 0.9984], ["Ge", 0.4913, 0.2658, 0.0001], ["Ge", 0.4818, 0.7765, 0.0015], ["Sn", 0.1189, 0.8088, 0.7004], ["Sn", 0.8077, 0.9294, 0.8195], ["O", 0.9573, 0.548, 0.4877], ["O", 0.4909, 0.6121, 0.6806], ["Sc", 0.4204, 0.2953, 0.8568], ["Sn", 0.1592, 0.2565, 0.6016], ["O", 0.8108, 0.5821, 0.8606], ["O", 0.5363, 0.7194, 0.606], ["O", 0.5986, 0.3482, 0.8569], ["Sn", 0.2751, 0.0446, 0.6697], ["O", 0.3615, 0.2618, 0.7995], ["O", 0.5007, 0.4478, 0.5756], ["O", 0.9553, 0.9004, 0.7117], ["O", 0.7364, 0.804, 0.6603], ["O", 0.2127, 0.0586, 0.968], ["O", 0.9774, 0.6723, 0.6989], ["Sn", 0.6142, 0.104, 0.918], ["Sn", 0.536, 0.5604, 0.7375], ["O", 0.7655, 0.3023, 0.575], ["O", 0.9378, 0.051, 0.4909], ["O", 0.9043, 0.3583, 0.4404], ["O", 0.2273, 0.7784, 0.4871], ["O", 0.9, 0.5773, 0.7874], ["Sn", 0.691, 0.4681, 0.8913], ["Sc", 0.6478, 0.6514, 0.6446], ["O", 0.4353, 0.6625, 0.5263], ["Sc", 0.4712, 0.2969, 0.697], ["Sn", 0.9307, 0.7073, 0.8989], ["O", 0.3416, 0.4814, 0.8468], ["O", 0.2123, 0.524, 0.5211], ["O", 0.2151, 0.5026, 0.9509], ["O", 0.1176, 0.9416, 0.6556], ["O", 0.8278, 0.3643, 0.8763], ["Sn", 0.0413, 0.5673, 0.7477], ["Sn", 0.8982, 0.3981, 0.6054], ["O", 0.5332, 0.235, 0.9473], ["O", 0.0482, 0.2295, 0.9514], ["O", 0.1313, 0.1398, 0.454], ["O", 0.139, 0.7208, 0.7551], ["O", 0.7179, 0.6145, 0.7163], ["O", 0.692, 0.0426, 0.9683], ["Sn", 0.5996, 0.7157, 0.5441], ["Sn", 0.3492, 0.5269, 0.5573], ["Sn", 0.9784, 0.0485, 0.6763], ["Sn", 0.4486, 0.6196, 0.8341], ["O", 0.1689, 0.4727, 0.7144], ["O", 0.6949, 0.5563, 0.5381], ["O", 0.7111, 0.0702, 0.811], ["O", 0.5289, 0.2259, 0.5515], ["Sc", 0.2564, 0.396, 0.7733], ["O", 0.7512, 0.7523, 0.4936], ["O", 0.9997, 0.2449, 0.5701], ["Sc", 0.3043, 0.1127, 0.7697], ["Sn", 0.611, 0.7657, 0.9033], ["O", 0.9431, 0.8498, 0.8589], ["O", 0.9973, 0.7504, 0.5341], ["O", 0.7743, 0.7397, 0.9246], ["Sn", 0.8553, 0.6459, 0.5355], ["O", 0.3209, 0.2776, 0.4757], ["O", 0.5579, 0.9393, 0.902], ["O", 0.3776, 0.372, 0.9878], ["O", 0.3085, 0.5874, 0.6134], ["Sn", 0.7554, 0.6601, 0.807], ["O", 0.159, 0.2543, 0.7505], ["O", 0.6033, 0.5702, 0.7966], ["O", 0.9606, 0.0034, 0.8012], ["O", 0.9349, 0.4275, 0.7206], ["O", 0.3884, 0.9716, 0.7981], ["Sn", 0.0169, 0.1673, 0.7806], ["Sc", 0.4394, 0.9903, 0.5866], ["O", 0.6237, 0.3952, 0.7219], ["O", 0.8762, 0.3624, 0.9806], ["O", 0.798, 0.0661, 0.5707], ["O", 0.8333, 0.2905, 0.6551], ["Sc", 0.0673, 0.3214, 0.6971], ["O", 0.7719, 0.5134, 0.6394], ["O", 0.0642, 0.3804, 0.635], ["Sc", 0.3083, 0.5337, 0.674], ["O", 0.3739, 0.8879, 0.9853], ["O", 0.5274, 0.7179, 0.9541], ["O", 0.7677, 0.1469, 0.8907], ["O", 0.0429, 0.5798, 0.8784], ["O", 0.4477, 0.7799, 0.8622], ["O", 0.9036, 0.2692, 0.811], ["O", 0.2315, 0.9462, 0.7287], ["Sc", 0.7362, 0.2287, 0.8357], ["O", 0.2005, 0.8308, 0.8283], ["O", 0.4024, 0.8881, 0.4532], ["O", 0.3077, 0.1413, 0.6139], ["Sc", 0.4388, 0.2974, 0.6028], ["Sn", 0.4388, 0.1735, 0.5021], ["Sc", 0.3741, 0.8538, 0.5148], ["Sn", 0.717, 0.172, 0.6197], ["O", 0.6954, 0.8004, 0.8425], ["O", 0.5978, 0.6315, 0.4508], ["O", 0.5524, 0.1044, 0.4622], ["O", 0.5701, 0.5955, 0.8807], ["O", 0.161, 0.0946, 0.8082], ["O", 0.116, 0.6382, 0.44], ["O", 0.0601, 0.3459, 0.8756], ["O", 0.4906, 0.1294, 0.8688], ["Sn", 0.0968, 0.9602, 0.8458], ["Sn", 0.8726, 0.1706, 0.5299], ["O", 0.9426, 0.5306, 0.5717], ["O", 0.3636, 0.0384, 0.5301], ["O", 0.2814, 0.2856, 0.8976], ["O", 0.3987, 0.4434, 0.7354], ["O", 0.7522, 0.2603, 0.4939], ["Sn", 0.418, 0.9616, 0.8591], ["Sn", 0.8292, 0.7679, 0.7101], ["O", 0.5455, 0.8844, 0.541], ["O", 0.8739, 0.8946, 0.9878], ["O", 0.3621, 0.3664, 0.6571], ["O", 0.2838, 0.3464, 0.5724], ["Sc", 0.1871, 0.4609, 0.8926], ["Sc", 0.7406, 0.9155, 0.6045], ["Sn", 0.189, 0.1464, 0.9169], ["O", 0.6059, 0.0273, 0.6136], ["O", 0.1182, 0.1677, 0.6603], ["Sc", 0.9368, 0.238, 0.9015], ["O", 0.0405, 0.0887, 0.8862], ["O", 0.0301, 0.7438, 0.9478], ["O", 0.3273, 0.8495, 0.5766], ["O", 0.3676, 0.1508, 0.7103], ["Sc", 0.6279, 0.3871, 0.5335], ["O", 0.1068, 0.4709, 0.7966], ["O", 0.7576, 0.7538, 0.5769], ["Sc", 0.9603, 0.4573, 0.8391], ["Sn", 0.7765, 0.4319, 0.6942], ["O", 0.3937, 0.9321, 0.6488], ["O", 0.5245, 0.4141, 0.4846], ["Sc", 0.3635, 0.7603, 0.6265], ["O", 0.2593, 0.0065, 0.8831], ["Sc", 0.2853, 0.8192, 0.7767], ["O", 0.4055, 0.6736, 0.776], ["O", 0.8249, 0.0408, 0.6486], ["O", 0.5744, 0.2546, 0.646], ["Sn", 0.107, 0.6496, 0.5033], ["O", 0.7006, 0.4887, 0.9516], ["O", 0.9583, 0.1672, 0.7219], ["O", 0.2506, 0.7141, 0.6769], ["O", 0.788, 0.8063, 0.77]]}, "definitions": "The barrier for holes is the channel's valence edge less the insulator's, and that for electrons is the insulator's conduction edge less the channel's. By our own rule, the glass's valence edge passes over one filled level for every 20 anions, which in oxides usually puts it 0.2 to 0.7 eV under the highest, and with nitrogen can put it further. Its conduction edge passes over up to as many empty levels that are spread over fewer than ten atoms.", "notes_on_the_results": {"why_null": "Most of this design's stacks have no gap, so charge can cross their interfaces and pin the line-up. The mean barriers are left null, as are those of each stack with no gap."}, "run_times": ["r²SCAN and HSE06 on the channel's crystal in our DFT code (8 atoms): 227 s on 16 vCPUs (AMD EPYC).", "melt, quench and vibrations of the glass with PET-MAD, 6 runs (112 atoms): 2,767 to 2,899 s each on 4 vCPUs (AMD EPYC).", "r²SCAN relaxation of the glass in our DFT code, 6 runs (112 atoms): 122 to 1,559 s each on 16 vCPUs (AMD EPYC, Intel Xeon).", "levels of the glass in our DFT code, once with HSE06 and twice with dielectric-dependent PBE0, 6 runs (112 atoms): 342 to 696 s each on 16 vCPUs (AMD EPYC, Intel Xeon).", "melt and quench of the insulator on the channel with PET-MAD, 10 runs (230 atoms): 563 to 1,586 s each on 16 vCPUs (AMD EPYC, Intel Xeon).", "r²SCAN relaxation of the stack in our DFT code, 10 runs (230 atoms): 217 to 622 s each on 16 vCPUs (AMD EPYC)."]}